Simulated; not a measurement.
{"formula": "Cs3Na3PbBr8", "space_group": "R-3m", "property": "relaxed structure and formation energy", "method": {"name": "r²SCAN+rVV10", "program": "dft"}, "notes": ["A learned potential took the relaxation's first steps, and DFT finished it. No distortion of lower symmetry was looked for, except any that an order of spins or orbitals brings, so the crystal may be unstable against one.", "The values with spin–orbit coupling rest on a further run, with no atom moved. All the others leave it out. In our tests on four compounds of Pb, formation energies lay 0.12 eV per atom below measured enthalpies on average without the coupling, and 0.03 below with it.", "The hull is built from a list of measured and predicted phases of these elements, in the same method. Most of those were relaxed by a learned potential and then loosely by DFT, which in a few left the potential's cell as it was.", "Without spin–orbit coupling, which lowers free atoms of Tl, Pb, Bi and Po, the cohesive energy is too high.", "A label such as Br1 counts that element's sites, in the structure's order.", "The formation energy is relative to bcc Cs, bcc Na, fcc Pb and solid Br₂.", "Our list of phases has no other structure of this formula, so none was compared.", "Without spin–orbit coupling, the gap in r²SCAN+rVV10 of a halide of Tl or Pb is typically about 10% too narrow.", "With spin–orbit coupling a gap in r²SCAN+rVV10 is usually too narrow, so it needn't be nearer the real one than the gap without."], "structure": {"cell": {"a": 8.78, "c": 24.627}, "sites": [["Cs", "9d", 0.5, 0, 0.5], ["Na", "9e", 0.5, 0, 0], ["Pb", "3a", 0, 0, 0], ["Br", "6c", 0, 0, 0.2679], ["Br", "18h", 0.1684, 0.8316, 0.0665]], "relaxed_in": "r²SCAN+rVV10", "before_relaxation": {"source": "a calculated one from the Alexandria database", "space_group": "R-3m", "cell": {"a": 9.094, "c": 24.799}, "sites": [["Cs", "9d", 0.5, 0, 0.5], ["Na", "9e", 0.5, 0, 0], ["Pb", "3a", 0, 0, 0], ["Br", "6c", 0, 0, 0.2669], ["Br", "18h", 0.1653, 0.8347, 0.0661]]}}, "values": {"formation_energy_eV_per_atom": -1.713, "energy_above_hull_meV_per_atom": 54, "cohesive_energy_eV_per_atom": 3.09, "band_gap_eV": 3.91, "gap_is_direct": false, "least_direct_gap_eV": 4.27, "density_g_per_cm3": 3.98, "volume_Å3_per_atom": 36.54, "magnetic_order": "none", "formation_energy_with_spin_orbit_eV_per_atom": -1.692, "band_gap_with_spin_orbit_eV": 3.42, "least_direct_gap_with_spin_orbit_eV": 3.66, "dimensions_of_bonding": 3, "is_polar": false, "nearest_neighbours_Å": {"Na–Br": 3.0, "Pb–Br": 3.04, "Cs–Br": 3.55}, "neighbours": {"Cs": "6 Br (4 at 3.55 and 2 at 3.56 Å) [CsBr₆ octahedron, angles 76 to 104°]", "Na": "6 Br (2 at 3.00 and 4 at 3.01 Å) [NaBr₆ octahedron, angles 86 to 94°]", "Pb": "6 Br at 3.04 Å [PbBr₆ octahedron, angles 86 to 94°]", "Br1": "3 Na at 3.00 Å and 3 Cs at 3.56 Å", "Br2": "2 Na at 3.01 Å, 1 Pb at 3.04 Å and 2 Cs at 3.55 Å"}, "lowest_mixture_of_other_formulas": [{"formula": "Cs4PbBr6", "space_group": "R-3c", "share_of_atoms": 0.489, "formation_energy_eV_per_atom": -1.802, "structure_is_from": "the Materials Project"}, {"formula": "NaBr", "space_group": "Fm-3m", "share_of_atoms": 0.4, "formation_energy_eV_per_atom": -1.8, "structure_is_from": "the Materials Project"}, {"formula": "CsPbBr3", "space_group": "Pnma", "share_of_atoms": 0.111, "formation_energy_eV_per_atom": -1.491, "structure_is_from": "the Materials Project"}], "energy_above_that_mixture_meV_per_atom": 54}, "notes_on_the_results": {"notes": ["Through its 6 Br, Na shares edges with 4 Na and 2 Pb. Through its 6 Br, Pb shares edges with 6 Na. That count leaves out Cs.", "No moments survive from a start with parallel spins.", "The band gap is indirect, from a point near k = (0.35, 0.35, 0) to the zone-boundary point k = (0, 0, 1.5). The least direct gap lies at the zone-boundary point k = (0, 0, 1.5). Here k is in the reciprocal axes of the conventional cell."], "on_the_method": {"known_error": "On compounds with a large volume per atom in our tests, it missed measured formation enthalpies by 0.06 eV per atom and volumes by 1.7% on average. Its competing phases and elements may have used any of our builds. Put on one zero, their energies agreed within 0.13 meV per atom in nine of ten, but about one magnetic run in fifty ended in another state."}}, "run_times": {"relaxation_and_ground_state": ["The learned potential PET-MAD, first guess at the structure, which DFT may not use (15 atoms): 10 s on 4 vCPUs (Intel Xeon).", "r²SCAN+rVV10 single point, 2 runs (15 atoms, 16 k-points): 7 s and 13 s (spin-polarised) on 4 vCPUs (Intel Xeon).", "r²SCAN+rVV10 relaxation (15 atoms, 16 k-points, 6 steps): 20 s on 4 vCPUs (Intel Xeon).", "r²SCAN+rVV10 relaxation (15 atoms, 108 k-points, 2 steps): 11 s on 16 vCPUs (Intel Xeon).", "r²SCAN+rVV10 single point with band energies, 2 runs (15 atoms, 25 k-points): 9 s (bands at 17 k-points) and 16 s (bands at 30 k-points) on 16 vCPUs (Intel Xeon).", "r²SCAN+rVV10+SOC single point with band energies, 2 runs (15 atoms, 16 k-points): 6 s (with a search for the band edges over many further k-points) and 13 s (bands at 8 k-points) on 16 vCPUs.", "Together these used 18 vCPU-minutes."]}}